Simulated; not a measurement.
{"material": "amorphous Al₃₂Zr₂₉Hf₂₇Ti₁₂ oxide", "family": "amorphous high-κ oxides", "design": {"base": "Al", "second": "Hf", "second_percent": 27, "third": "Zr", "third_percent": 29, "fourth": "Ti", "fourth_percent": 12, "nitrogen": 0}, "nominal_atomic_percent": {"Al": 11.27, "Hf": 9.51, "O": 64.79, "Ti": 4.23, "Zr": 10.21}, "method": "One cell of this glass, which learned potentials quenched from the melt and DFT then relaxed. One cell's values scatter about the glass's. Springs kept the hot anions from pairing. So fast a quench leaves more disorder than a real glass has, and the composition may really crystallise or unmix. VASP then calculated the cells in r²SCAN+rVV10 at one k-point, without spin. A cell counts as relaxed if no force is over 0.15 eV/Å. A learned potential proposes how the ions follow a strain or a field, and directions in which it slides are pinned. That can leave one cell's modulus a fifth too high. The moduli are Voigt's averages, an upper bound. Neighbours are counted within 1.32 times the cation's usual distance to its three nearest anions, and their means are over the cations. The mean bond length averages each kind of bond's median. The formation energy is from the elements' crystals and molecules, whose runs had their own cutoff and k-meshes, with no correction. The electrons' responses are plain r²SCAN's. The spectrum is of independent electrons on a finer mesh, with the empty bands raised by HSE06's shift. Tauc's line is fitted where α is 30,000 to 200,000 per cm, and no gap is given where it ends well below the cells' lowest transitions. The index is at 633 nm, from ε∞ in a finite field, with that spectrum's dispersion.", "check_against_measurements": {"summary": "Against measurements on dense films and bulk glasses of oxides and oxynitrides, this method's mean error, and its root-mean-square error in a change, were: density 1% low and 5% (45 cases); Young's modulus 18% low and 21% (29 cases); index 1% high and 3% (34 cases); dielectric constant κ 3% low and 37% (76 cases); Tauc gap 13% low and 23% (31 cases, and 1 with no value). Over amorphous materials of all sorts, they were 1% high and 2% for 50 bond lengths, and 1% high and 13% for 53 coordination numbers. No formation energy or thermal conductivity was compared.", "properties": {"density": {"bar": "met", "least_change_taken_as_resolved": "12%"}, "Young's modulus": {"bar": "missed, with an error in a change of 21% (23% among films), against a bar of 11% and 64% for predicting no change", "least_change_taken_as_resolved": "26%"}, "refractive index": {"bar": "missed, with an error in a change of 4.1% among films, against a bar of 3.5% and 19% for predicting no change", "least_change_taken_as_resolved": "7%"}, "dielectric constant κ": {"bar": "missed, with an error in a change of 37% (45% among films), against a bar of 15% and 90% for predicting no change", "least_change_taken_as_resolved": "57%"}, "Tauc gap": {"bar": "missed, with an error in a change of 23%, against a bar of 9% and 39% for predicting no change", "least_change_taken_as_resolved": "26%"}, "mean bond length": {"bar": "missed, with an error in a change of 2.7% among films, against a bar of 2% and 22% for predicting no change", "least_change_taken_as_resolved": "4%"}, "mean coordination number": {"bar": "missed, with an error in a change of 13% (15% among films), against a bar of 10% and 69% for predicting no change", "least_change_taken_as_resolved": "17%"}}}, "atoms_in_the_cell": {"Al": 10, "Hf": 10, "O": 63, "Ti": 4, "Zr": 10}, "density_g_per_cm3": 6.315, "youngs_modulus_gpa": 145.033, "mean_coordination": 5.882, "mean_bond_length_angstrom": 2.029, "formation_energy_ev_per_atom": -3.506, "static_dielectric_constant": 22.127, "refractive_index": 2.111, "tauc_gap_ev": 4.229, "bulk_modulus_gpa": 117.666, "shear_modulus_gpa": 56.016, "electronic_dielectric_constant": 4.31, "hse06_gap_between_levels_at_gamma_ev": 4.319, "failures": [], "structure_from_the_learned_potential": {"cubic_cell_side_angstrom": 10.331, "positions_angstrom": {"Al": [[6.215, 1.287, 9.24], [5.283, 8.168, 5.316], [3.159, 2.485, 4.456], [5.334, 0.801, 6.225], [9.826, 9.976, 4.228], [7.826, 9.398, 6.307], [1.141, 3.261, 0.278], [4.505, 4.188, 9.221], [5.375, 3.848, 6.021], [1.121, 9.496, 9.439]], "Hf": [[2.826, 1.224, 8.181], [7.377, 2.379, 4.022], [10.041, 1.459, 7.119], [3.954, 7.897, 2.432], [6.023, 5.929, 0.806], [0.28, 2.677, 3.511], [2.318, 9.997, 4.89], [10.059, 7.112, 7.809], [7.708, 3.875, 8.934], [6.661, 6.588, 7.701]], "O": [[8.309, 0.582, 6.915], [3.177, 5.531, 9.024], [0.766, 7.606, 6.153], [5.868, 2.998, 9.114], [8.108, 7.918, 7.147], [3.757, 2.526, 2.722], [2.524, 9.818, 6.954], [4.014, 3.947, 4.831], [4.837, 7.92, 8.016], [5.812, 6.579, 5.825], [1.82, 4.759, 1.058], [7.562, 4.609, 0.476], [0.836, 9.027, 3.539], [9.162, 2.913, 5.134], [0.797, 5.458, 8.672], [3.564, 8.332, 5.226], [2.94, 9.943, 9.562], [9.754, 3.744, 0.027], [8.78, 8.29, 1.903], [3.536, 9.821, 3.007], [2.407, 2.91, 9.38], [6.319, 0.578, 3.701], [4.992, 0.928, 0.193], [7.933, 0.155, 1.17], [5.844, 5.427, 9.099], [0.56, 2.15, 1.562], [0.309, 4.963, 6.16], [8.968, 3.628, 2.665], [2.714, 5.958, 6.313], [7.947, 1.896, 9.589], [2.131, 7.615, 1.25], [4.878, 0.859, 7.934], [8.566, 5.691, 8.063], [8.378, 9.097, 4.635], [4.528, 4.434, 0.738], [6.064, 9.537, 6.058], [5.586, 9.251, 1.578], [2.785, 6.467, 3.439], [1.641, 7.821, 8.809], [5.934, 7.968, 3.715], [6.745, 9.868, 9.201], [7.512, 6.145, 2.37], [3.846, 1.066, 5.319], [0.279, 9.498, 0.672], [1.633, 4.114, 3.832], [5.038, 5.953, 2.669], [6.507, 4.22, 4.318], [0.029, 6.381, 2.982], [4.483, 7.38, 0.502], [7.123, 7.414, 9.986], [0.786, 0.78, 8.679], [1.759, 1.463, 4.058], [6.764, 2.359, 2.082], [10.219, 6.754, 0.327], [6.857, 4.501, 6.943], [6.199, 2.232, 5.759], [0.339, 0.173, 5.641], [8.379, 5.884, 5.046], [9.783, 8.886, 8.728], [9.106, 1.038, 3.352], [9.207, 3.223, 7.651], [4.134, 3.736, 7.434], [1.693, 2.414, 6.804]], "Ti": [[8.851, 4.475, 6.206], [0.413, 8.099, 1.866], [6.827, 5.988, 4.086], [1.836, 6.239, 10.117]], "Zr": [[8.633, 2.08, 1.144], [3.49, 4.615, 2.558], [9.243, 5.36, 1.482], [1.191, 6.176, 4.642], [7.291, 9.301, 2.832], [2.954, 7.753, 7.222], [4.951, 0.983, 2.152], [8.396, 8.974, 10.202], [2.104, 4.39, 7.45], [4.919, 9.14, 9.804]]}}, "structure_relaxed_by_dft": {"cubic_cell_side_angstrom": 10.309, "positions_angstrom": {"Al": [[6.198, 1.286, 9.206], [5.271, 8.141, 5.303], [3.056, 2.526, 4.498], [5.325, 0.807, 6.186], [9.812, 9.92, 4.241], [7.794, 9.383, 6.305], [1.131, 3.241, 0.246], [4.486, 4.179, 9.195], [5.378, 3.855, 6.001], [1.122, 9.513, 9.402]], "Hf": [[2.844, 1.214, 8.099], [7.376, 2.353, 4.025], [10.007, 1.481, 7.064], [3.949, 7.853, 2.451], [6.018, 5.901, 0.82], [0.282, 2.628, 3.469], [2.319, 9.955, 4.884], [10.023, 7.108, 7.819], [7.686, 3.883, 8.905], [6.64, 6.585, 7.703]], "O": [[8.271, 0.611, 6.864], [3.178, 5.554, 8.989], [0.767, 7.589, 6.161], [5.85, 2.996, 9.081], [8.089, 7.919, 7.165], [3.704, 2.5, 2.743], [2.536, 9.767, 6.95], [4.062, 3.94, 4.778], [4.833, 7.889, 8.012], [5.812, 6.564, 5.815], [1.782, 4.738, 1.047], [7.537, 4.542, 0.504], [0.829, 8.954, 3.554], [9.186, 2.884, 5.131], [0.796, 5.461, 8.647], [3.556, 8.281, 5.22], [2.936, 9.947, 9.527], [9.729, 3.742, 0.003], [8.777, 8.298, 1.915], [3.529, 9.774, 3.027], [2.395, 2.923, 9.309], [6.278, 0.577, 3.724], [4.983, 0.937, 0.192], [7.91, 0.173, 1.161], [5.832, 5.413, 9.099], [0.536, 2.13, 1.519], [0.293, 4.953, 6.14], [8.95, 3.612, 2.666], [2.7, 5.926, 6.276], [7.931, 1.886, 9.53], [2.132, 7.576, 1.246], [4.888, 0.855, 7.903], [8.538, 5.694, 8.084], [8.349, 9.066, 4.641], [4.5, 4.419, 0.735], [6.037, 9.512, 6.047], [5.573, 9.246, 1.583], [2.769, 6.428, 3.43], [1.63, 7.82, 8.806], [5.93, 7.95, 3.705], [6.728, 9.84, 9.177], [7.525, 6.142, 2.362], [3.794, 1.099, 5.361], [0.307, 9.495, 0.673], [1.663, 4.034, 3.88], [5.053, 5.917, 2.69], [6.595, 4.222, 4.355], [0.037, 6.332, 2.951], [4.493, 7.36, 0.528], [7.111, 7.393, 9.984], [0.796, 0.811, 8.621], [1.734, 1.405, 4.018], [6.726, 2.356, 2.1], [10.184, 6.772, 0.308], [6.848, 4.512, 6.936], [6.2, 2.24, 5.752], [0.348, 0.146, 5.649], [8.402, 5.951, 5.056], [9.768, 8.914, 8.705], [9.075, 1.008, 3.373], [9.186, 3.248, 7.617], [4.12, 3.744, 7.398], [1.7, 2.426, 6.712]], "Ti": [[8.812, 4.461, 6.161], [0.409, 8.095, 1.848], [6.857, 5.999, 4.08], [1.841, 6.235, 10.102]], "Zr": [[8.577, 2.105, 1.115], [3.501, 4.581, 2.577], [9.245, 5.331, 1.459], [1.159, 6.177, 4.638], [7.275, 9.302, 2.832], [2.952, 7.694, 7.221], [4.908, 0.987, 2.158], [8.375, 8.963, 10.176], [2.077, 4.377, 7.426], [4.907, 9.124, 9.798]]}}, "run_times": ["melt and quench on the learned potential PET-MAD-S 1.6 (with VASP's single points, to correct its pressure), 6 runs (97 to 102 atoms): 4,046 to 10,409 s each on 4 vCPUs (AMD EPYC, Intel Xeon).", "r²SCAN+rVV10 relaxation in VASP, 6 runs (97 to 102 atoms): 476 to 1,101 s each on 16 vCPUs (AMD EPYC).", "r²SCAN response to a field in VASP, 4 runs (97 to 102 atoms): 1,205 to 2,004 s each on 16 vCPUs (AMD EPYC, Intel Xeon).", "r²SCAN+rVV10 force constants in VASP, 4 runs (97 to 102 atoms): 676 to 791 s each on 16 vCPUs (AMD EPYC, Intel Xeon).", "r²SCAN+rVV10 elastic constants in VASP, 6 runs (97 to 102 atoms): 1,057 to 2,241 s each on 16 vCPUs (AMD EPYC, Intel Xeon).", "HSE06 levels in VASP, 4 runs (97 to 102 atoms): 208 to 320 s each on 16 vCPUs (AMD EPYC).", "r²SCAN optical spectrum in VASP, 4 runs (97 to 102 atoms): 683 to 1,201 s each on 16 vCPUs (AMD EPYC, Intel Xeon)."]}